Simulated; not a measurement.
{"formula": "CoNi2Pt", "space_group": "Pmm2", "property": "Bader charges", "method": {"name": "r²SCAN, with Bader's analysis of the density", "program": "our DFT code", "known_error": "In our tests on over 100 crystals, our DFT code's and VASP's mean charges of an element differed by 0.01 e in the median, and by about 0.3 e at most, in perchlorates, where our DFT code's match a calculation with all the electrons."}, "notes": ["Sites are numbered by element in the order of the structure's list, and are given only where an element's atoms differ by 0.05 e or more.", "A Bader charge is not an oxidation state: in a salt it's usually smaller, and in an alloy it also counts how the atoms share the space.", "Our own script averages the atoms' charges, and gives any maximum of the density on a bond between two like atoms of a non-metal or metalloid to those atoms.", "Electrons between the atoms, as in an electride, count as an atom's unless the density has a maximum there.", "The values leave out spin–orbit coupling.", "The remaining notes are on the crystal's structure and ground state.", "r²SCAN puts the magnetic metals Cr, Fe and Co too low in energy beside many of their compounds, so one that has been made can seem unstable, most of all where that element is among its competing phases.", "r²SCAN can give a metal moments that are too large, or that the real one lacks, and can choose the wrong order."], "caution": "The crystal's structure or ground state is in some doubt; see the notes after the results.", "values": {"mean_charges_e": {"Co": 0.4, "Ni": 0.11, "Pt": -0.62}, "charges_of_unlike_sites_e": {"Ni1": 0.17, "Ni2": 0.05}, "mean_basin_volumes_Å3": {"Co": 10.2, "Ni": 10.6, "Pt": 16.4}}, "structure": {"cell": {"a": 2.602, "b": 3.587, "c": 5.133}, "sites": [["Co", "1a", 0, 0, 0], ["Ni", "1a", 0, 0, 0.4663], ["Ni", "1d", 0.5, 0.5, 0.2338], ["Pt", "1d", 0.5, 0.5, 0.7339]], "relaxed_in": "r²SCAN", "starting_structure": "a calculated one from the Alexandria database"}, "ground_state": {"method": "r²SCAN", "program": "our DFT code", "energy_above_hull_meV_per_atom": 42, "magnetic_order": "ferromagnetic"}, "notes_on_the_results": {"notes": ["The remaining notes are on the crystal's structure and ground state.", "Another structure of this formula, one from Alexandria in space group I-4m2, lies 24 meV per atom below the crystal."]}, "run_times": {"this_property": ["Our DFT code, r²SCAN single point with Bader charges (4 atoms, 4,212 k-points, spin-polarised): 77 s on 16 vCPUs (Intel Xeon)."]}}